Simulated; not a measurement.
{"material": "amorphous Y₀.₈Ga₀.₂O₀.₉₁N₀.₃₉ on 4H-SiC", "family": "amorphous insulators on GaN and silicon carbide", "design": {"channel": "4H-SiC", "host": "Y", "guest": "Ga", "share": 0.2, "nitrogen": 0.3}, "what": "one cell of amorphous Y₀.₈Ga₀.₂O₀.₉₁N₀.₃₉", "formula": "Ga9Y37N18O42", "method": "Quenched from the melt with the learned potential PET-MAD, which also gave the vibrations, and relaxed with its cell in r²SCAN (our DFT code). The gap with vibrations is from one snapshot, so its difference from the gap at rest is noisy. A gap is at Γ. It passes over one filled level for every 20 anions, and up to as many empty ones that are spread over fewer than ten atoms. The optical permittivity is from r²SCAN in VASP.", "check_against_measurements": {"summary": "Barriers for holes were compared with 18 photoemission values from three groups, mostly of simple oxides on GaN. A change of insulator within one group's values was 0.63 eV off, against 1.03 eV for predicting no change, but among the metal oxides alone it was hardly better than predicting no change. Barriers for electrons failed the same check (1.6 eV off, no better than no change), and oxynitrides, the interface's own dipole and the other properties are unchecked.", "properties": {"barrier for holes": {"bar": "missed, with an error in a change of 0.63 eV, where 0.5 was allowed and predicting no change gives 1.03", "least_change_taken_as_resolved": "0.65 eV"}}, "failed": {"barrier for electrons": "an error in a change of 1.63 eV, against a bar of 0.50 and 1.60 for predicting no change"}}, "known_limit": "Against 12 measured cases on GaN and SiC, ten of this method's conduction edges were within about 0.8 eV, as often high as low. MgO's was about 3 eV too low, and that of an oxide of Al and Ti 1.5 eV too high. So a change in the barrier for electrons between insulators was no better than predicting none.", "caveats": ["By our own rule, a cell is partly crystallised if its cations' strongest Bragg peak is over half a perfect crystal's. Glassy ones have 0.15 to 0.4 of it, and some lie between.", "The hybrid's gaps of these glasses can miss those of real films by about 2 eV either way. Silica's is 9.9 eV against a measured 8.9 (Afanas'ev and Stesmans, 2000), and MgO's barriers on GaN are 2.3 eV for holes and 0.1 for electrons, against a measured 1.2 and 2.8 (Supardan and colleagues, 2019)."], "quench_ps": 13.8, "partly_crystallised": false, "density_g_cm3": 5.014, "optical_permittivity_zz": 4.519, "gap_ev": {"r2scan": 2.742, "hse06": 3.502, "dielectric_dependent_pbe0": 4.004, "dielectric_dependent_pbe0_with_vibrations": 3.943}, "cations": {"Ga": {"anions_around": 3.778, "median_bond_angstrom": 1.902}, "Y": {"anions_around": 5.811, "median_bond_angstrom": 2.3}}, "largest_force_left_ev_angstrom": 0.028, "structure_from_learned_potential": {"lattice_angstrom": [[11.716, 0.0, 0.0], [0.0, 11.716, 0.0], [0.0, 0.0, 11.716]], "sites_fractional": [["O", 0.1428, 0.598, 0.3553], ["Y", 0.8717, 0.9756, 0.6545], ["O", 0.5569, 0.4886, 0.8629], ["Y", 0.6825, 0.4068, 0.7403], ["O", 0.0843, 0.7319, 0.0849], ["O", 0.3791, 0.7459, 0.9434], ["Y", 0.4857, 0.6539, 0.8036], ["Y", 0.4216, 0.6859, 0.1108], ["Y", 0.4953, 0.9653, 0.1295], ["Y", 0.1239, 0.0409, 0.5476], ["Y", 0.3214, 0.5356, 0.3424], ["Ga", 0.2692, 0.1572, 0.0063], ["Y", 0.8739, 0.2478, 0.5762], ["N", 0.995, 0.4232, 0.1046], ["O", 0.8586, 0.8181, 0.0233], ["O", 0.5601, 0.7614, 0.2254], ["Y", 0.965, 0.4495, 0.915], ["N", 0.8675, 0.61, 0.2553], ["O", 0.8825, 0.179, 0.236], ["Y", 0.1124, 0.2531, 0.7547], ["O", 0.9121, 0.0719, 0.0042], ["O", 0.2779, 0.2155, 0.8475], ["Y", 0.2573, 0.5345, 0.6413], ["Ga", 0.7345, 0.1069, 0.2051], ["O", 0.4741, 0.3091, 0.7148], ["O", 0.2146, 0.9095, 0.434], ["N", 0.276, 0.552, 0.1264], ["Y", 0.3924, 0.3864, 0.8605], ["O", 0.6881, 0.2821, 0.8844], ["Y", 0.2129, 0.9817, 0.2568], ["Y", 0.5046, 0.3602, 0.5304], ["Y", 0.6904, 0.9891, 0.4201], ["O", 0.0174, 0.6198, 0.8458], ["Y", 0.7504, 0.9687, 0.0051], ["O", 0.7921, 0.5655, 0.7193], ["O", 0.0222, 0.8926, 0.583], ["N", 0.1944, 0.7051, 0.6074], ["O", 0.6639, 0.6661, 0.4561], ["Y", 0.8571, 0.1815, 0.8545], ["Y", 0.0448, 0.9139, 0.0216], ["Y", 0.3398, 0.8367, 0.5619], ["N", 0.3965, 0.6953, 0.4263], ["Y", 0.7636, 0.7155, 0.6053], ["Y", 0.5007, 0.244, 0.2155], ["O", 0.8783, 0.8084, 0.7493], ["Y", 0.0917, 0.7548, 0.4528], ["O", 0.8025, 0.5212, 0.9847], ["Ga", 0.9062, 0.5542, 0.4028], ["N", 0.1591, 0.8492, 0.8804], ["N", 0.4959, 0.9327, 0.4389], ["Ga", 0.5194, 0.6178, 0.4917], ["N", 0.4508, 0.3202, 0.0341], ["O", 0.7095, 0.9015, 0.5903], ["Y", 0.7824, 0.3053, 0.3487], ["N", 0.0146, 0.9229, 0.2542], ["O", 0.4412, 0.8176, 0.7199], ["O", 0.3124, 0.5498, 0.8215], ["N", 0.9295, 0.6618, 0.5195], ["N", 0.9708, 0.1338, 0.6994], ["N", 0.6251, 0.1258, 0.091], ["Y", 0.085, 0.5781, 0.1833], ["N", 0.3866, 0.0946, 0.2453], ["N", 0.7183, 0.4062, 0.2069], ["O", 0.5756, 0.9265, 0.9567], ["O", 0.7487, 0.0303, 0.8171], ["O", 0.3833, 0.05, 0.9933], ["Y", 0.0247, 0.2213, 0.0977], ["Y", 0.8175, 0.6884, 0.8799], ["Y", 0.1965, 0.6721, 0.9424], ["Y", 0.5453, 0.1524, 0.9217], ["N", 0.9124, 0.4052, 0.4663], ["O", 0.306, 0.427, 0.4938], ["Ga", 0.9575, 0.0555, 0.3342], ["Y", 0.3684, 0.1513, 0.6686], ["O", 0.8745, 0.3548, 0.7455], ["Ga", 0.3189, 0.395, 0.1132], ["O", 0.015, 0.2696, 0.9181], ["Ga", 0.4367, 0.0701, 0.3946], ["O", 0.5541, 0.5625, 0.1129], ["O", 0.1168, 0.1258, 0.364], ["O", 0.1989, 0.2104, 0.5919], ["Ga", 0.457, 0.8139, 0.3359], ["Y", 0.6063, 0.9148, 0.756], ["O", 0.1543, 0.0621, 0.0767], ["Y", 0.954, 0.5074, 0.6385], ["O", 0.6898, 0.3188, 0.5661], ["N", 0.4172, 0.1981, 0.4839], ["Y", 0.3371, 0.9182, 0.8491], ["O", 0.112, 0.4331, 0.7096], ["O", 0.4923, 0.5485, 0.6311], ["O", 0.6553, 0.7359, 0.7961], ["O", 0.5264, 0.4871, 0.3864], ["Y", 0.0651, 0.7805, 0.7294], ["O", 0.2088, 0.283, 0.0795], ["O", 0.2676, 0.9862, 0.6672], ["O", 0.4829, 0.0526, 0.773], ["Y", 0.8689, 0.8085, 0.2127], ["Y", 0.6314, 0.4213, 0.0246], ["Ga", 0.8516, 0.4801, 0.148], ["N", 0.737, 0.9476, 0.2311], ["N", 0.8646, 0.0823, 0.4662], ["O", 0.6473, 0.1699, 0.3349], ["Y", 0.2524, 0.2621, 0.4117], ["O", 0.3463, 0.3562, 0.2688], ["O", 0.3534, 0.8487, 0.2069], ["Y", 0.6478, 0.587, 0.2726]]}, "structure_after_r2scan": {"lattice_angstrom": [[11.635, 0.049, 0.247], [0.049, 11.781, -0.037], [0.247, -0.037, 11.702]], "sites_fractional": [["O", 0.1382, 0.5968, 0.3549], ["Y", 0.8689, 0.976, 0.6511], ["O", 0.5545, 0.4882, 0.8616], ["Y", 0.6847, 0.4051, 0.7373], ["O", 0.0826, 0.7347, 0.0915], ["O", 0.376, 0.7473, 0.9443], ["Y", 0.4808, 0.6521, 0.8023], ["Y", 0.4194, 0.6876, 0.1112], ["Y", 0.497, 0.9645, 0.1301], ["Y", 0.1269, 0.0403, 0.5528], ["Y", 0.318, 0.5331, 0.3442], ["Ga", 0.2736, 0.159, 0.0083], ["Y", 0.8792, 0.2472, 0.5702], ["N", 0.9975, 0.4265, 0.0973], ["O", 0.8598, 0.8172, 0.0237], ["O", 0.5632, 0.7633, 0.2196], ["Y", 0.9692, 0.4528, 0.9078], ["N", 0.8648, 0.6101, 0.2532], ["O", 0.8838, 0.1811, 0.2367], ["Y", 0.1144, 0.2514, 0.7545], ["O", 0.9136, 0.0715, 0.0015], ["O", 0.2789, 0.213, 0.8477], ["Y", 0.2583, 0.5339, 0.6474], ["Ga", 0.7377, 0.107, 0.2049], ["O", 0.4753, 0.3092, 0.7132], ["O", 0.2177, 0.9087, 0.4354], ["N", 0.2776, 0.5508, 0.1287], ["Y", 0.3917, 0.3851, 0.8627], ["O", 0.6881, 0.2833, 0.8818], ["Y", 0.2121, 0.9836, 0.2598], ["Y", 0.5042, 0.3602, 0.5298], ["Y", 0.6882, 0.9909, 0.4214], ["O", 0.0139, 0.6283, 0.8496], ["Y", 0.7532, 0.9679, 0.0044], ["O", 0.7951, 0.5632, 0.7179], ["O", 0.0235, 0.8913, 0.5849], ["N", 0.1925, 0.7021, 0.6116], ["O", 0.6624, 0.662, 0.4587], ["Y", 0.8574, 0.1822, 0.853], ["Y", 0.0453, 0.921, 0.0269], ["Y", 0.3411, 0.8356, 0.5635], ["N", 0.3951, 0.6936, 0.4209], ["Y", 0.761, 0.7133, 0.6058], ["Y", 0.5035, 0.2423, 0.2161], ["O", 0.8712, 0.8097, 0.7493], ["Y", 0.0942, 0.7539, 0.457], ["O", 0.8021, 0.521, 0.9813], ["Ga", 0.9073, 0.5549, 0.3985], ["N", 0.1572, 0.8527, 0.8815], ["N", 0.4944, 0.9306, 0.4383], ["Ga", 0.5145, 0.6162, 0.49], ["N", 0.4534, 0.3159, 0.0329], ["O", 0.7082, 0.8996, 0.5894], ["Y", 0.7776, 0.3106, 0.3495], ["N", 0.0154, 0.9264, 0.2523], ["O", 0.4413, 0.8169, 0.7198], ["O", 0.3076, 0.5477, 0.8279], ["N", 0.9287, 0.6614, 0.516], ["N", 0.9753, 0.1307, 0.6952], ["N", 0.6298, 0.122, 0.0902], ["Y", 0.0851, 0.5777, 0.183], ["N", 0.3852, 0.0963, 0.2483], ["N", 0.717, 0.4063, 0.2043], ["O", 0.5797, 0.9198, 0.9583], ["O", 0.7458, 0.0342, 0.8178], ["O", 0.3867, 0.0497, 0.9956], ["Y", 0.0239, 0.2262, 0.0943], ["Y", 0.8141, 0.6883, 0.8808], ["Y", 0.1931, 0.6771, 0.9429], ["Y", 0.551, 0.1512, 0.9217], ["N", 0.9154, 0.4054, 0.4604], ["O", 0.3016, 0.4252, 0.4963], ["Ga", 0.9569, 0.0567, 0.3356], ["Y", 0.3743, 0.1488, 0.6692], ["O", 0.8738, 0.3505, 0.7365], ["Ga", 0.3208, 0.3945, 0.1154], ["O", 0.01, 0.2706, 0.9156], ["Ga", 0.4361, 0.0678, 0.3945], ["O", 0.5508, 0.5621, 0.1149], ["O", 0.1174, 0.1256, 0.3723], ["O", 0.2048, 0.2079, 0.594], ["Ga", 0.458, 0.8136, 0.334], ["Y", 0.608, 0.9102, 0.761], ["O", 0.1548, 0.0675, 0.0777], ["Y", 0.9561, 0.5066, 0.6308], ["O", 0.6919, 0.322, 0.5591], ["N", 0.4231, 0.1979, 0.4828], ["Y", 0.3365, 0.9205, 0.8509], ["O", 0.107, 0.4335, 0.7187], ["O", 0.4775, 0.5499, 0.63], ["O", 0.6518, 0.7296, 0.7934], ["O", 0.5265, 0.4859, 0.3869], ["Y", 0.0613, 0.7844, 0.7351], ["O", 0.2095, 0.2867, 0.0781], ["O", 0.2711, 0.9862, 0.668], ["O", 0.4853, 0.0509, 0.7748], ["Y", 0.872, 0.8083, 0.2122], ["Y", 0.6307, 0.423, 0.0229], ["Ga", 0.8515, 0.4806, 0.1444], ["N", 0.7399, 0.949, 0.234], ["N", 0.8603, 0.0809, 0.4694], ["O", 0.6472, 0.1714, 0.334], ["Y", 0.2554, 0.2596, 0.4141], ["O", 0.3467, 0.3558, 0.2693], ["O", 0.3541, 0.8504, 0.2084], ["Y", 0.6464, 0.589, 0.2704]]}, "run_times": ["r²SCAN and HSE06 on the channel's crystal in our DFT code (8 atoms): 8 s on 16 vCPUs (Intel Xeon).", "melt, quench and vibrations of the glass with PET-MAD, 6 runs (106 atoms): 1,852 to 4,318 s each on 4 vCPUs (AMD EPYC).", "r²SCAN relaxation of the glass in our DFT code, 6 runs (106 atoms): 170 to 486 s each on 16 vCPUs (Intel Xeon).", "levels of the glass in our DFT code, once with HSE06 and twice with dielectric-dependent PBE0, 6 runs (106 atoms): 339 to 698 s each on 16 vCPUs (Intel Xeon).", "melt and quench of the insulator on the channel with PET-MAD, 10 runs (282 atoms): 1,241 to 2,093 s each on 16 vCPUs (AMD EPYC).", "r²SCAN relaxation of the stack in our DFT code, 10 runs (378 atoms): 230 to 674 s each on 16 vCPUs (Intel Xeon)."]}